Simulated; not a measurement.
{"series": "Selective deposition: a molecule's loss from a layer of each inhibitor on bare cubic TaN(100), distorted, by H₂O [water]", "what_changes": "the inhibitor", "about": "These values are gathered from the members' own records, and the series may have further members that aren't given here. A pair of members is compared in the methods that have both. The methods disagree on it if two put it in opposite orders, each by more than any stated margin, and it's otherwise too close to tell if one is within that margin. Signs are counted likewise. A percentage is null where the mean size is within the margin. Agreement between methods doesn't show that they're right.", "quantities": [{"quantity": "the energy of the fastest reaction's top, from the reactants, in eV", "methods_and_checks": ["Each member is the first loss from one small, full layer, of a molecule from its better-held half (or of the nearest pairs, for a disulfide). A molecule's going back as it came is left out of the losses by heat. Which sorts were searched depends on what lies near those molecules, such as a proton of the face's, so a difference between members may be their packings' doing. A lower path, or another reaction altogether, may exist. Plane-wave PAW DFT on slabs in the DFT code. Learned potentials proposed the structures, r²SCAN+rVV10 converged them, and any other method is a single point on those. Energies have no zero-point terms. The fastest of the searched reactions is taken for each member, by transition-state theory at 250 °C and 10 Pa, so its sort can change along the series. No rate can exceed the gas's collisions with a site. A star marks what is bound to the surface, and an amorphous face is one small patch, whose sites may not be typical. A product can fall back until its by-product leaves, or until a further step uses it up, which is assumed to take a second. An H atom that splits off an arriving molecule on a metal is assumed not to return. This method's transition states missed our check against measurements: r²SCAN+rVV10 put 18 of 19, mostly of small molecules on silicon and metals, lower against the gas than experiments do, and was off by 0.38 eV on average (76% of their mean size, or 3.7 decades in a rate at 250 °C), and rev-vdW-DF2 by 0.30 eV (59%). A second check judged r²SCAN+rVV10's mean errors by pass marks that we fixed beforehand. Its measurements are mostly of small molecules, and its desorptions mostly of weakly bound ones, near 200 K. The 55 free-energy barriers to desorption from metals were 22% off, mostly too high, which passes, but is no better than guessing one value for all (rev-vdW-DF2 was 30% off, mostly too low, and misses). Without Au and Ag r²SCAN+rVV10's error is 32%, which would miss. The 31 on bare oxides and graphite were 18% off, which passes (rev-vdW-DF2 was 29% off, and misses). The 20 prefactors of desorption were 1.5 decades off, mostly too high, which only just passes, but is no better than guessing one value for all. The 16 free-energy barriers to a first reaction on metals were 26% off, mostly too low, which misses (rev-vdW-DF2 was 26% off, mostly too low, and misses). The 14 free-energy barriers to a layer's decomposition on metals were 51% off, mostly too high, which misses, and is no better than guessing one value for all (rev-vdW-DF2 was 50% off, and misses). The worst was four times too high, in a perfect layer that left its fragments no free site, and 3 more layers gave no value. The 10 chances that a precursor reacts at a collision were 4.2 decades off, too high in 8, which misses, and is no better than guessing one value for all (rev-vdW-DF2 was 4.0 decades off, too high in 8, and misses). About half of those references are our estimates from the dose that saturates a face, whereas the calculation is for its best site. The 12 chances that H₂ or CH₄ reacts at a collision with a metal were 1.6 decades off, too high in 12, which passes (rev-vdW-DF2 was 1.0 decades off, too high in 10, and passes). The 43 full layers' densities were 27% off, which misses. On metals the outcome was right for 42 of 43 molecules that react on heating, and 18 of 27 that leave whole, which misses. Another 5 of its slowest cases hadn't ended. No rate was checked for a precursor of Mo, Ru or Hf, on a native oxide, or for any precursor on a layer. These are calculated steps on ideal slabs, and no forecast of whether or where a film grows, even where the methods agree. A rule that we built on such steps called 22 of 50 published cases of selective deposition rightly (44%), where always saying “no selectivity” gets 25. Our TaN(100) has only three planes, which may be too few. "], "members": [{"member": "BuPO₃H₂ [butylphosphonic acid]", "note": "C₄H₁₀O₃P* + H₂O → BuPO₃H₂ + OH*. Bonds other than its own changed too, and the energies include that. In r²SCAN+rVV10 its products lie 2.46 eV above that top, which can matter more to its rate. At the end of the path of C₄H₁₀O₃P* + H₂O → BuPO₃H₂ + OH*, what should leave has given a proton back to the co-reactant. So that state isn't the equation's products, and no energy is given for those on the surface. ", "r²SCAN+rVV10": 0.14, "rev-vdW-DF2": 0.34, "optB88-vdW": 0.27}, {"member": "EtOH [ethanol]", "note": "C₂H₅O* + H₂O → EtOH + OH*. Its top is no saddle, but a structure on the way that stands in for one, so it's rough. An estimate of a top's vibrations is raised by 0.13 eV at 500 K, which is the median excess of the calculated ones in like losses. In r²SCAN+rVV10 its products lie 0.48 eV above that top, which can matter more to its rate. The layer is crowded, in that its weakest molecule gains 0.7 eV less than a lone one in r²SCAN+rVV10. Any one molecule's loss can relieve that, so a fast loss may only thin the layer.", "r²SCAN+rVV10": -0.66, "rev-vdW-DF2": -0.44, "optB88-vdW": -0.46}, {"member": "SiMe₃(NMe₂) [(dimethylamino)trimethylsilane]", "note": "C₅H₁₄NSi* + H₂O → SiMe₃(NMe₂) + OH*. In r²SCAN+rVV10 its products lie 0.50 eV above that top, which can matter more to its rate. The layer is crowded, in that its weakest molecule gains 0.5 eV less than a lone one in r²SCAN+rVV10. Any one molecule's loss can relieve that, so a fast loss may only thin the layer. ", "r²SCAN+rVV10": -0.55, "rev-vdW-DF2": -0.4, "optB88-vdW": -0.39}, {"member": "aniline", "note": "C₆H₆N* + H₂O → aniline + OH*. In r²SCAN+rVV10 its products lie 1.22 eV above that top, which can matter more to its rate.", "r²SCAN+rVV10": -0.75, "rev-vdW-DF2": -0.64, "optB88-vdW": -0.64}, {"member": "hexyne [3-hexyne]", "note": "C₆H₉* + H₂O → hexyne + OH*. In r²SCAN+rVV10 its products lie 0.75 eV above that top, which can matter more to its rate. The layer is crowded, in that its weakest molecule gains 0.7 eV less than a lone one in r²SCAN+rVV10. Any one molecule's loss can relieve that, so a fast loss may only thin the layer. ", "r²SCAN+rVV10": -0.59, "rev-vdW-DF2": -0.39, "optB88-vdW": -0.39}, {"member": "pyridine", "note": "C₅H₄N* + H₂O → pyridine + OH*. A stretch of its way has no located saddle, and a higher one may lie there. The layer is crowded, in that its weakest molecule gains up to 0.8 eV less than a lone one in r²SCAN+rVV10. Any one molecule's loss can relieve that, so a fast loss may only thin the layer. ", "r²SCAN+rVV10": 0.76, "rev-vdW-DF2": 0.91, "optB88-vdW": 0.86}], "agreement": {"margin": 0.03, "all methods": {"on_each_member's_sign": {"agree": 6, "disagree": 0}, "on_each_pair's_order": {"agree": 14, "disagree": 0, "too_close_to_tell": 1}}, "rev-vdW-DF2 against r²SCAN+rVV10": {"on_each_member's_sign": {"agree": 6, "disagree": 0}, "on_each_pair's_order": {"agree": 14, "disagree": 0, "too_close_to_tell": 1}, "mean_difference": 0.172, "mean_absolute_difference_as_percent_of_the_mean_size": 29.9, "mean_absolute_difference_in_changes_between_members_as_percent_of_their_mean_size": 7.5}, "optB88-vdW against r²SCAN+rVV10": {"on_each_member's_sign": {"agree": 6, "disagree": 0}, "on_each_pair's_order": {"agree": 14, "disagree": 0, "too_close_to_tell": 1}, "mean_difference": 0.15, "mean_absolute_difference_as_percent_of_the_mean_size": 26.1, "mean_absolute_difference_in_changes_between_members_as_percent_of_their_mean_size": 8.0}}}, {"quantity": "the fastest reaction's barrier from the bound molecule, in eV", "methods_and_checks": ["Each member is the first loss from one small, full layer, of a molecule from its better-held half (or of the nearest pairs, for a disulfide). A molecule's going back as it came is left out of the losses by heat. Which sorts were searched depends on what lies near those molecules, such as a proton of the face's, so a difference between members may be their packings' doing. A lower path, or another reaction altogether, may exist. Plane-wave PAW DFT on slabs in the DFT code. Learned potentials proposed the structures, r²SCAN+rVV10 converged them, and any other method is a single point on those. Energies have no zero-point terms. The fastest of the searched reactions is taken for each member, by transition-state theory at 250 °C and 10 Pa, so its sort can change along the series. No rate can exceed the gas's collisions with a site. A star marks what is bound to the surface, and an amorphous face is one small patch, whose sites may not be typical. A product can fall back until its by-product leaves, or until a further step uses it up, which is assumed to take a second. An H atom that splits off an arriving molecule on a metal is assumed not to return. This method's transition states missed our check against measurements: r²SCAN+rVV10 put 18 of 19, mostly of small molecules on silicon and metals, lower against the gas than experiments do, and was off by 0.38 eV on average (76% of their mean size, or 3.7 decades in a rate at 250 °C), and rev-vdW-DF2 by 0.30 eV (59%). A second check judged r²SCAN+rVV10's mean errors by pass marks that we fixed beforehand. Its measurements are mostly of small molecules, and its desorptions mostly of weakly bound ones, near 200 K. The 55 free-energy barriers to desorption from metals were 22% off, mostly too high, which passes, but is no better than guessing one value for all (rev-vdW-DF2 was 30% off, mostly too low, and misses). Without Au and Ag r²SCAN+rVV10's error is 32%, which would miss. The 31 on bare oxides and graphite were 18% off, which passes (rev-vdW-DF2 was 29% off, and misses). The 20 prefactors of desorption were 1.5 decades off, mostly too high, which only just passes, but is no better than guessing one value for all. The 16 free-energy barriers to a first reaction on metals were 26% off, mostly too low, which misses (rev-vdW-DF2 was 26% off, mostly too low, and misses). The 14 free-energy barriers to a layer's decomposition on metals were 51% off, mostly too high, which misses, and is no better than guessing one value for all (rev-vdW-DF2 was 50% off, and misses). The worst was four times too high, in a perfect layer that left its fragments no free site, and 3 more layers gave no value. The 10 chances that a precursor reacts at a collision were 4.2 decades off, too high in 8, which misses, and is no better than guessing one value for all (rev-vdW-DF2 was 4.0 decades off, too high in 8, and misses). About half of those references are our estimates from the dose that saturates a face, whereas the calculation is for its best site. The 12 chances that H₂ or CH₄ reacts at a collision with a metal were 1.6 decades off, too high in 12, which passes (rev-vdW-DF2 was 1.0 decades off, too high in 10, and passes). The 43 full layers' densities were 27% off, which misses. On metals the outcome was right for 42 of 43 molecules that react on heating, and 18 of 27 that leave whole, which misses. Another 5 of its slowest cases hadn't ended. No rate was checked for a precursor of Mo, Ru or Hf, on a native oxide, or for any precursor on a layer. These are calculated steps on ideal slabs, and no forecast of whether or where a film grows, even where the methods agree. A rule that we built on such steps called 22 of 50 published cases of selective deposition rightly (44%), where always saying “no selectivity” gets 25. Our TaN(100) has only three planes, which may be too few. "], "members": [{"member": "BuPO₃H₂ [butylphosphonic acid]", "note": "C₄H₁₀O₃P* + H₂O → BuPO₃H₂ + OH*. Bonds other than its own changed too, and the energies include that. In r²SCAN+rVV10 its products lie 2.46 eV above that top, which can matter more to its rate. At the end of the path of C₄H₁₀O₃P* + H₂O → BuPO₃H₂ + OH*, what should leave has given a proton back to the co-reactant. So that state isn't the equation's products, and no energy is given for those on the surface. ", "r²SCAN+rVV10": 0.29, "rev-vdW-DF2": 0.44, "optB88-vdW": 0.41}, {"member": "EtOH [ethanol]", "note": "C₂H₅O* + H₂O → EtOH + OH*. Its top is no saddle, but a structure on the way that stands in for one, so it's rough. An estimate of a top's vibrations is raised by 0.13 eV at 500 K, which is the median excess of the calculated ones in like losses. In r²SCAN+rVV10 its products lie 0.48 eV above that top, which can matter more to its rate. The layer is crowded, in that its weakest molecule gains 0.7 eV less than a lone one in r²SCAN+rVV10. Any one molecule's loss can relieve that, so a fast loss may only thin the layer.", "r²SCAN+rVV10": 0.38, "rev-vdW-DF2": 0.4, "optB88-vdW": 0.41}, {"member": "SiMe₃(NMe₂) [(dimethylamino)trimethylsilane]", "note": "C₅H₁₄NSi* + H₂O → SiMe₃(NMe₂) + OH*. In r²SCAN+rVV10 its products lie 0.50 eV above that top, which can matter more to its rate. The layer is crowded, in that its weakest molecule gains 0.5 eV less than a lone one in r²SCAN+rVV10. Any one molecule's loss can relieve that, so a fast loss may only thin the layer. ", "r²SCAN+rVV10": 0.46, "rev-vdW-DF2": 0.43, "optB88-vdW": 0.49}, {"member": "aniline", "note": "C₆H₆N* + H₂O → aniline + OH*. In r²SCAN+rVV10 its products lie 1.22 eV above that top, which can matter more to its rate.", "r²SCAN+rVV10": 0.49, "rev-vdW-DF2": 0.46, "optB88-vdW": 0.48}, {"member": "hexyne [3-hexyne]", "note": "C₆H₉* + H₂O → hexyne + OH*. In r²SCAN+rVV10 its products lie 0.75 eV above that top, which can matter more to its rate. The layer is crowded, in that its weakest molecule gains 0.7 eV less than a lone one in r²SCAN+rVV10. Any one molecule's loss can relieve that, so a fast loss may only thin the layer. ", "r²SCAN+rVV10": 0.65, "rev-vdW-DF2": 0.62, "optB88-vdW": 0.64}, {"member": "pyridine", "note": "C₅H₄N* + H₂O → pyridine + OH*. A stretch of its way has no located saddle, and a higher one may lie there. The layer is crowded, in that its weakest molecule gains up to 0.8 eV less than a lone one in r²SCAN+rVV10. Any one molecule's loss can relieve that, so a fast loss may only thin the layer. ", "r²SCAN+rVV10": 0.9, "rev-vdW-DF2": 0.96, "optB88-vdW": 0.95}], "agreement": {"margin": 0.03, "all methods": {"on_each_member's_sign": {"agree": 6, "disagree": 0}, "on_each_pair's_order": {"agree": 10, "disagree": 1, "too_close_to_tell": 4}}, "rev-vdW-DF2 against r²SCAN+rVV10": {"on_each_member's_sign": {"agree": 6, "disagree": 0}, "on_each_pair's_order": {"agree": 10, "disagree": 1, "too_close_to_tell": 4}, "mean_difference": 0.0233, "mean_absolute_difference_as_percent_of_the_mean_size": 10.1, "mean_absolute_difference_in_changes_between_members_as_percent_of_their_mean_size": 31.4}, "optB88-vdW against r²SCAN+rVV10": {"on_each_member's_sign": {"agree": 6, "disagree": 0}, "on_each_pair's_order": {"agree": 13, "disagree": 0, "too_close_to_tell": 2}, "mean_difference": 0.035, "mean_absolute_difference_as_percent_of_the_mean_size": 7.9, "mean_absolute_difference_in_changes_between_members_as_percent_of_their_mean_size": 21.3}}}, {"quantity": "the fastest reaction's effective free-energy barrier G at 250 °C and 10 Pa, in eV, such that its rate for a site is (kT/h) exp(−G/kT)", "methods_and_checks": ["Each member is the first loss from one small, full layer, of a molecule from its better-held half (or of the nearest pairs, for a disulfide). A molecule's going back as it came is left out of the losses by heat. Which sorts were searched depends on what lies near those molecules, such as a proton of the face's, so a difference between members may be their packings' doing. A lower path, or another reaction altogether, may exist. Plane-wave PAW DFT on slabs in the DFT code. Learned potentials proposed the structures, r²SCAN+rVV10 converged them, and any other method is a single point on those. Energies have no zero-point terms. The fastest of the searched reactions is taken for each member, by transition-state theory at 250 °C and 10 Pa, so its sort can change along the series. No rate can exceed the gas's collisions with a site. A star marks what is bound to the surface, and an amorphous face is one small patch, whose sites may not be typical. A product can fall back until its by-product leaves, or until a further step uses it up, which is assumed to take a second. An H atom that splits off an arriving molecule on a metal is assumed not to return. This method's transition states missed our check against measurements: r²SCAN+rVV10 put 18 of 19, mostly of small molecules on silicon and metals, lower against the gas than experiments do, and was off by 0.38 eV on average (76% of their mean size, or 3.7 decades in a rate at 250 °C), and rev-vdW-DF2 by 0.30 eV (59%). A second check judged r²SCAN+rVV10's mean errors by pass marks that we fixed beforehand. Its measurements are mostly of small molecules, and its desorptions mostly of weakly bound ones, near 200 K. The 55 free-energy barriers to desorption from metals were 22% off, mostly too high, which passes, but is no better than guessing one value for all (rev-vdW-DF2 was 30% off, mostly too low, and misses). Without Au and Ag r²SCAN+rVV10's error is 32%, which would miss. The 31 on bare oxides and graphite were 18% off, which passes (rev-vdW-DF2 was 29% off, and misses). The 20 prefactors of desorption were 1.5 decades off, mostly too high, which only just passes, but is no better than guessing one value for all. The 16 free-energy barriers to a first reaction on metals were 26% off, mostly too low, which misses (rev-vdW-DF2 was 26% off, mostly too low, and misses). The 14 free-energy barriers to a layer's decomposition on metals were 51% off, mostly too high, which misses, and is no better than guessing one value for all (rev-vdW-DF2 was 50% off, and misses). The worst was four times too high, in a perfect layer that left its fragments no free site, and 3 more layers gave no value. The 10 chances that a precursor reacts at a collision were 4.2 decades off, too high in 8, which misses, and is no better than guessing one value for all (rev-vdW-DF2 was 4.0 decades off, too high in 8, and misses). About half of those references are our estimates from the dose that saturates a face, whereas the calculation is for its best site. The 12 chances that H₂ or CH₄ reacts at a collision with a metal were 1.6 decades off, too high in 12, which passes (rev-vdW-DF2 was 1.0 decades off, too high in 10, and passes). The 43 full layers' densities were 27% off, which misses. On metals the outcome was right for 42 of 43 molecules that react on heating, and 18 of 27 that leave whole, which misses. Another 5 of its slowest cases hadn't ended. No rate was checked for a precursor of Mo, Ru or Hf, on a native oxide, or for any precursor on a layer. These are calculated steps on ideal slabs, and no forecast of whether or where a film grows, even where the methods agree. A rule that we built on such steps called 22 of 50 published cases of selective deposition rightly (44%), where always saying “no selectivity” gets 25. Our TaN(100) has only three planes, which may be too few. "], "members": [{"member": "BuPO₃H₂ [butylphosphonic acid]", "note": "C₄H₁₀O₃P* + H₂O → BuPO₃H₂ + OH*. Bonds other than its own changed too, and the energies include that. In r²SCAN+rVV10 its products lie 2.46 eV above that top, which can matter more to its rate. In r²SCAN+rVV10 that rate is 10^-15.1 s⁻¹. At the end of the path of C₄H₁₀O₃P* + H₂O → BuPO₃H₂ + OH*, what should leave has given a proton back to the co-reactant. So that state isn't the equation's products, and no energy is given for those on the surface. ", "r²SCAN+rVV10": 2.92, "rev-vdW-DF2": 2.77, "optB88-vdW": 3.05}, {"member": "EtOH [ethanol]", "note": "C₂H₅O* + H₂O → EtOH + OH*. Its top is no saddle, but a structure on the way that stands in for one, so it's rough. An estimate of a top's vibrations is raised by 0.13 eV at 500 K, which is the median excess of the calculated ones in like losses. In r²SCAN+rVV10 its products lie 0.48 eV above that top, which can matter more to its rate. In r²SCAN+rVV10 that rate is 10^4.7 s⁻¹. The layer is crowded, in that its weakest molecule gains 0.7 eV less than a lone one in r²SCAN+rVV10. Any one molecule's loss can relieve that, so a fast loss may only thin the layer.", "r²SCAN+rVV10": 0.86, "rev-vdW-DF2": 0.87, "optB88-vdW": 0.87}, {"member": "SiMe₃(NMe₂) [(dimethylamino)trimethylsilane]", "note": "C₅H₁₄NSi* + H₂O → SiMe₃(NMe₂) + OH*. In r²SCAN+rVV10 its products lie 0.50 eV above that top, which can matter more to its rate. In r²SCAN+rVV10 that rate is 10^4.7 s⁻¹. The layer is crowded, in that its weakest molecule gains 0.5 eV less than a lone one in r²SCAN+rVV10. Any one molecule's loss can relieve that, so a fast loss may only thin the layer. ", "r²SCAN+rVV10": 0.87, "rev-vdW-DF2": 0.92, "optB88-vdW": 0.93}, {"member": "aniline", "note": "C₆H₆N* + H₂O → aniline + OH*. In r²SCAN+rVV10 its products lie 1.22 eV above that top, which can matter more to its rate. In r²SCAN+rVV10 that rate is 10^3.1 s⁻¹.", "r²SCAN+rVV10": 1.04, "rev-vdW-DF2": 0.93, "optB88-vdW": 1.02}, {"member": "hexyne [3-hexyne]", "note": "C₆H₉* + H₂O → hexyne + OH*. In r²SCAN+rVV10 its products lie 0.75 eV above that top, which can matter more to its rate. In r²SCAN+rVV10 that rate is 10^1.5 s⁻¹. The layer is crowded, in that its weakest molecule gains 0.7 eV less than a lone one in r²SCAN+rVV10. Any one molecule's loss can relieve that, so a fast loss may only thin the layer. ", "r²SCAN+rVV10": 1.2, "rev-vdW-DF2": 0.91, "optB88-vdW": 1.1}, {"member": "pyridine", "note": "C₅H₄N* + H₂O → pyridine + OH*. A stretch of its way has no located saddle, and a higher one may lie there. In r²SCAN+rVV10 that rate is 10^-6.2 s⁻¹. The layer is crowded, in that its weakest molecule gains up to 0.8 eV less than a lone one in r²SCAN+rVV10. Any one molecule's loss can relieve that, so a fast loss may only thin the layer. ", "r²SCAN+rVV10": 1.99, "rev-vdW-DF2": 2.15, "optB88-vdW": 2.09}], "agreement": {"margin": 0.05, "all methods": {"on_each_member's_sign": {"agree": 6, "disagree": 0}, "on_each_pair's_order": {"agree": 10, "disagree": 0, "too_close_to_tell": 5}}, "rev-vdW-DF2 against r²SCAN+rVV10": {"on_each_member's_sign": {"agree": 6, "disagree": 0}, "on_each_pair's_order": {"agree": 10, "disagree": 0, "too_close_to_tell": 5}, "mean_difference": -0.055, "mean_absolute_difference_as_percent_of_the_mean_size": 8.7, "mean_absolute_difference_in_changes_between_members_as_percent_of_their_mean_size": 21.5}, "optB88-vdW against r²SCAN+rVV10": {"on_each_member's_sign": {"agree": 6, "disagree": 0}, "on_each_pair's_order": {"agree": 14, "disagree": 0, "too_close_to_tell": 1}, "mean_difference": 0.03, "mean_absolute_difference_as_percent_of_the_mean_size": 4.7, "mean_absolute_difference_in_changes_between_members_as_percent_of_their_mean_size": 11.3}}}]}